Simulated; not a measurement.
{"formula": "SrAu2GeSe4", "space_group": "I222", "property": "electric field gradients and quadrupole couplings", "method": {"name": "r²SCAN+rVV10", "program": "dft", "known_error": "These runs use's own PAW data, which differ from the ground state's."}, "notes": ["The gradients are for atoms at rest. Vzz is the tensor's principal value of largest size. A coupling is the size of eQVzz/h, for the isotope's tabulated quadrupole moment Q (Stone, IAEA, INDC(NDS)-0833, 2021).", "Spin–orbit coupling is left out, which can move the gradients at and beside Au. In our tests it moved some heavy elements' by next to nothing, and Bi's in Bi₂Se₃ by over half."], "caution": "Some of these results are doubtful; see the notes after them.", "structure": {"cell": {"a": 6.666, "b": 7.751, "c": 8.175}, "sites": [["Sr", "2a", 0, 0, 0], ["Au", "4h", 0.5, 0.3103, 0], ["Ge", "2d", 0, 0.5, 0], ["Se", "8k", 0.2009, 0.3219, 0.1726]], "relaxed_in": "r²SCAN+rVV10", "starting_structure": "a calculated one, made by putting other elements into a structure from the Materials Project or the Crystallography Open Database and relaxing it with the learned potential PET-OMat"}, "values": {"sites": {"Sr": {"Vzz_1e21_V_per_m2": -5.32, "asymmetry": 0.32, "isotope": "87Sr", "quadrupole_coupling_size_MHz": 39.2, "highest_NQR_line_MHz": 6.48}, "Au": {"Vzz_1e21_V_per_m2": -40.1, "asymmetry": 0.0, "Vzz_axis": "towards a neighbouring Se", "isotope": "197Au", "quadrupole_coupling_size_MHz": 531, "highest_NQR_line_MHz": 265}, "Ge": {"Vzz_1e21_V_per_m2": 0.51, "asymmetry": 0.64, "isotope": "73Ge", "quadrupole_coupling_size_MHz": 2.4, "highest_NQR_line_MHz": 0.387}, "Se": {"Vzz_1e21_V_per_m2": -28.2, "asymmetry": 0.92}}}, "ground_state": {"method": "r²SCAN+rVV10", "program": "dft", "energy_above_hull_meV_per_atom": 33, "magnetic_order": "none"}, "notes_on_the_results": {"notes": ["Among the atoms of Au, Vzz lies along 2 different directions.", "By Löwdin's projections in the DFT code, Au's d orbitals hold 9.72 electrons, and dxy + dx²−y² − (dxz + dyz)/2 − dz² is +0.18, with z along the axis of Vzz. These counts move charge from anions to cations, so they compare only between sites with like neighbours, and to about 0.03 electron. A positive imbalance makes Vzz more positive, but uneven p orbitals, which aren't counted, often outweigh it.", "The gradient at Au is less sure than the known error says. Those of linear gold(I) were 11 to 38% too small, and those of square-planar gold(III) up to 1.9 mm/s off, most of all where the measured one is near zero.", "Where the asymmetry is near 1, Vzz's sign and axis say little.", "The remaining notes are on the crystal's structure and ground state.", "At its size, the gap in r²SCAN+rVV10 is typically 20 to 40% too narrow, by our tests, and can be under half the real one."]}, "run_times": {"this_property": ["r²SCAN+rVV10 single point with electric field gradients (8 atoms, 192 k-points): 39 s on 4 vCPUs (Intel Xeon).", "r²SCAN+rVV10 single point (8 atoms, 192 k-points): 31 s on 4 vCPUs (AMD EPYC).", "Together these used 4.7 vCPU-minutes."]}}